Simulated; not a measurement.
{"formula": "NbP", "space_group": "P-6m2", "property": "surface energy and work function", "of": {"face": "(0 0 0 1)", "termination": "half a plane of P, with Nb at 1.66 Å beneath it as cut"}, "method": {"name": "r²SCAN on a slab", "program": "dft", "known_error": "In our r²SCAN tests, work functions were 0.2 eV too low on average and up to 0.7 (37 faces of 16 crystals), and five elements' mean surface energies within 21% of measurement; compounds' are untested."}, "notes": ["The surface stress is rough: in our test on one face of a metal, it went from 0.8 to 1.9 N/m with the mesh and the thickness.", "The cut leaves half of one plane on each side, and a face that ends in a whole plane can have very different values.", "The cut breaks 31.2 Nb–P (2.54 Å) and 10.4 Nb–Nb (3.33 Å) bonds per nm², for the two new faces together.", "The slab is bare and stoichiometric. A learned potential (PET-OMat) chose its cut and starting positions, from which r²SCAN relaxed it. A reconstruction may have been missed, and no other thickness was tried."], "caution": "The crystal's structure or ground state is in some doubt; see the notes after the results.", "values": {"surface_energy_J_per_m2": 2.87, "work_function_eV": 5.45, "tensile_surface_stress_averaged_over_directions_N_per_m": 2.3, "outer_atoms_move_out_from_slab_middle_A": {"P": -0.14}}, "structure": {"cell": {"a": 3.334, "c": 3.327}, "sites": [["Nb", "1a", 0, 0, 0], ["P", "1d", "1/3", "2/3", 0.5]], "relaxed_in": "r²SCAN", "starting_structure": "a calculated one from the Open Quantum Materials Database", "slab": {"atoms": 20, "thickness_A": 16.6, "surface_cell": {"a": 3.33, "b": 5.78, "gamma": 90.0}}}, "ground_state": {"method": "r²SCAN", "program": "dft", "energy_above_hull_meV_per_atom": 11, "magnetic_order": "none"}, "notes_on_the_results": {"notes": ["Another cut of this face gives 3.33 J/m², as the mean of its two sides.", "The remaining notes are on the crystal's structure and ground state.", "The crystal lies 11 meV per atom above another structure of this formula, one from the Materials Project in space group I4_1md."]}, "run_times": {"this_property": ["The learned potential PET-OMat, first guess at the structure, which DFT may not use (2 atoms): 9 s on 4 vCPUs (AMD EPYC).", "The learned potential PET-OMat, screening and relaxations of candidate slabs, 3 runs (at most 112 atoms): from 19 s (1 face) to 73 s (12 faces) on 16 vCPUs, summing to 2.0 min.", "r²SCAN relaxation in a fixed cell, 4 runs (cell with vacuum, 5 steps): from 11 s (10 atoms, 121 k-points) to 31 s (20 atoms, 77 k-points) on 16 vCPUs (AMD EPYC), summing to 77 s.", "r²SCAN single point, 2 runs (cell with vacuum): 23 s (14 atoms, 289 k-points) and 42 s (20 atoms, 170 k-points) on 16 vCPUs (AMD EPYC).", "r²SCAN single point, 6 runs: from 11 s (2 atoms, 5,780 k-points) to 91 s (2 atoms, 8,670 k-points) on 4 vCPUs (AMD EPYC), summing to 3.8 min.", "Together these used 86 vCPU-minutes.", "These runs were for 4 cuts of its faces together."]}}